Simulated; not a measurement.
{"material": "P2₁/c Pd₇Se₂(001) on I4/mmm SrGa₄(101)", "family": "joints between two conductors", "design": {"substrate": "SrGa4", "film": "Pd7Se2", "fit": 1}, "method": "One abrupt interface between two stoichiometric slabs in vacuum, at 0 K, with the film strained to the substrate. Indices are on the axes of each space group's standard setting. Each crystal was relaxed beforehand in r²SCAN+rVV10 in VASP. The learned potential PET-MAD ranked its faces and endings, and with D3 chose the arrangement, and but for magnetic metals and some other magnets set the film's thinning and inner displacements and each slab's far face, which DFT holds as they are. r²SCAN+rVV10 in our DFT code (PAW, 480 eV, dipole correction) relaxed up to 6 Å on each side of the interface, and the same atoms of each slab alone, for up to three pairs of endings. The values are those of the pair with the highest work of separation less the cost of its two cuts, which is the potential's less what the bare slabs gain in DFT.", "check_against_measurements": {"summary": "The works were compared with published values for 30 pairs. The 6 pairs of solid elements, whose values rest on estimated surface energies, were 0.27 J/m² off (root mean square), but the 24 of a metal on a carbide, nitride or boride, mostly measured as liquid drops and then raised by 28% (the median by which the solid metals' calculated surface energies exceed their liquids' measured surface tensions), were 1.3 J/m² too high on average, and their differences hardly beat predicting none (1.15 against 1.26 J/m²). The work functions of 41 faces, nearly all of elements, were 0.31 eV off, and 0.11 eV too low on average. Works between other compounds, and the distance, are unchecked. About a fifth of the library was added after this comparison: most of its magnets, ordered alloys and semimetals, every crystal of over 24 atoms, and those with Pr, Nd or a noble gas.", "properties": {"work of separation": {"bar": "missed, with an error in a change of 1.18 J/m², against a bar of 0.45 and 1.44 for predicting no change", "least_change_taken_as_resolved": "1.45 J/m²"}, "contact potential": {"bar": "missed, with an error in a change of 0.41 eV, against a bar of 0.30 and 0.82 for predicting no change", "least_change_taken_as_resolved": "0.45 eV"}}}, "warnings": ["Nothing tests how far the two crystals would react in time, or whether this interface could be grown. Other faces, endings or oxygen contents can give very different values."], "caution": "Some of these results are doubtful; see the notes after them.", "substrate": {"formula": "SrGa4", "space_group": "I4/mmm", "lattice_lengths_A": [4.405, 4.405, 10.643], "face": "(101)", "cells_in_the_ending": 1, "outer_planes_before_relaxing": "Ga, Ga at 0.5 Å, Ga at 1.5 Å, Ga at 2.0 Å", "on_the_relaxed_bare_face": "each element's outermost atom lies at a depth of 0.0 Å for Ga and 3.0 Å for Sr", "bare_work_function_eV": 4.52}, "film": {"formula": "Pd7Se2", "space_group": "P2_1/c", "lattice_lengths_A": [5.568, 5.364, 9.458], "face": "(001)", "cells_in_the_ending": 1, "outer_planes_before_relaxing": "Pd, Pd at 0.7 Å, PdSe at 1.3 Å, Pd at 2.0 Å", "on_the_relaxed_bare_face": "each element's outermost atom lies at a depth of 0.0 Å for Se and 0.2 Å for Pd", "note": "The lattice lengths are the unstrained crystal's, and the bare levels the strained film's.", "bare_work_function_eV": 4.92}, "fit": "4 cells of Pd₇Se₂(001) on 5 of SrGa₄(101), with [100] along [10-1], in 126.9 Å² and 183 atoms; the film is strained by +3.4% and +2.6% in the plane and −3.8% along its normal", "values": {"work_of_separation_J_per_m2": 3.06, "shortest_distance_across_A": 2.4, "contact_potential_eV": 0.4}, "standard_errors": {"work_of_separation_J_per_m2": 0.01, "contact_potential_eV": 0.15}, "definitions": {"work_of_separation_J_per_m2": "The energy to part the interface into two relaxed slabs, with the film still strained.", "shortest_distance_across_A": "The shortest distance between an atom of the substrate and one of the film.", "contact_potential_eV": "The film's work function less the substrate's, on the bare faces that join.", "standard_errors": "Rough allowances for tied endings, a field in a slab, charge in r²SCAN's bands or a semimetal's gap on the k-mesh. They aren't statistical, and leave out the method's own error."}, "search": ["the learned potential PET-MAD, with D3's dispersion, relaxed 96 placings of 6 pairs of endings, and has a work of separation of 3.05 J/m² for this one", "SrGa₄ ends, before relaxing and in one cell of its face, in Ga, Ga at 0.5 Å, Ga at 1.5 Å, Ga at 2.0 Å", "Pd₇Se₂ ends, before relaxing and in one cell of its face, in Pd, Pd at 0.7 Å, PdSe at 1.3 Å, Pd at 2.0 Å"], "other_endings": ["in the same DFT with SrGa₄ ending in Ga, Ga at 0.5 Å, Sr at 1.6 Å, Ga at 2.6 Å, which ranks 0.07 J/m² behind: contact potential +0.70 eV and work of separation 3.09 J/m², with a bare work function of 4.22 eV for SrGa₄ and Pd–Ga nearest across (its joined cell's furthest atom, of Pd, moved 2.11 Å; less sure, for a rearranged joined cell, a rearranged bare slab, the start of a reaction or of mixing and a slab that may have changed form)", "in the same DFT with SrGa₄ ending in Sr, Ga at 1.0 Å, Ga at 1.6 Å, Ga at 2.5 Å, which ranks 0.35 J/m² behind: contact potential +2.59 eV and work of separation 2.71 J/m², with a bare work function of 2.33 eV for SrGa₄ and Pd–Ga nearest across (its joined cell's furthest atom, of Pd, moved 1.39 Å; less sure, for a rearranged joined cell, a rearranged bare slab and a slab that may have changed form)", "another pair of endings ties with the first, in this ranking or in the potential's alone, so its values could have come first"], "bonding": "shortest distance across 2.40 Å (Pd–Ga, the film's atom first); contacts within 1.17 times their covalent radii and 0.7 Å of both atoms' shortest: Pd–Ga 42.6 per nm² at 2.40–2.92 Å, Pd–Sr 1.6 per nm² at 3.05–3.08 Å", "structure": {"cell_A": [[0.0, 11.518, 0.0], [-11.013, 5.759, 0.0], [0.0, 0.0, 38.4]], "symbols": "Sr Ga Ga Ga Ga Sr Ga Ga Ga Ga Sr Ga Ga Ga Ga Sr Ga Ga Ga Ga Sr Ga Ga Ga Ga Sr Ga Ga Ga Ga Sr Ga Ga Ga Ga Sr Ga Ga Ga Ga Sr Ga Ga Ga Ga Sr Ga Ga Ga Ga Sr Ga Ga Ga Ga Sr Ga Ga Ga Ga Sr Ga Ga Ga Ga Sr Ga Ga Ga Ga Sr Ga Ga Ga Ga Pd Se Pd Pd Pd Pd Se Pd Pd Pd Se Pd Pd Pd Pd Se Pd Pd Pd Se Pd Pd Pd Pd Se Pd Pd Pd Se Pd Pd Pd Pd Se Pd Pd Pd Se Pd Pd Pd Pd Se Pd Pd Pd Se Pd Pd Pd Pd Se Pd Pd Pd Se Pd Pd Pd Pd Se Pd Pd Pd Se Pd Pd Pd Pd Se Pd Pd Pd Se Pd Pd Pd Pd Se Pd Pd Pd Se Pd Pd Pd Pd Se Pd Pd Pd Se Pd Pd Pd Pd Se Pd Pd Pd Se Pd Pd Pd Pd Se Pd Pd", "substrate_atoms": 75, "positions_from_the_learned_potential_A": [[-6.61, 12.08, 6.78], [-6.61, 3.93, 7.32], [-4.41, 2.73, 8.0], [-4.41, 11.85, 9.08], [-4.41, 4.76, 9.63], [-6.61, 13.89, 10.62], [-6.61, 5.69, 11.66], [-4.41, 4.39, 12.2], [-4.42, 13.58, 13.13], [-6.63, 12.32, 13.67], [-6.58, 4.07, 14.72], [-4.34, 13.19, 15.68], [-6.58, 11.7, 16.18], [-4.16, 3.67, 17.16], [-6.66, 13.44, 17.99], [-4.41, 6.32, 6.78], [-4.41, 9.69, 7.32], [-2.2, 8.48, 8.0], [-2.21, 6.09, 9.08], [-2.21, 10.52, 9.63], [-4.41, 8.13, 10.62], [-4.41, 11.45, 11.66], [-2.2, 10.15, 12.2], [-2.25, 7.81, 13.31], [-4.51, 6.51, 13.78], [-4.38, 9.85, 14.58], [-2.45, 7.55, 16.05], [-4.64, 6.15, 16.47], [-2.15, 9.9, 17.63], [-5.48, 9.06, 17.51], [-2.21, 12.08, 6.78], [-2.2, 3.93, 7.32], [-0.0, 2.73, 8.0], [-0.0, 0.33, 9.08], [-0.0, 4.76, 9.63], [-2.21, 2.37, 10.62], [-2.2, 5.69, 11.66], [-11.01, 10.15, 12.2], [-0.01, 2.12, 13.19], [-2.17, 12.31, 13.61], [-2.21, 4.14, 14.54], [-10.84, 7.87, 15.74], [-2.14, 11.89, 16.09], [-10.75, 10.21, 18.03], [-1.67, 2.63, 17.46], [-0.0, 6.32, 6.78], [-0.0, 9.69, 7.32], [-8.81, 14.24, 8.0], [-8.81, 11.85, 9.08], [-8.82, 4.76, 9.63], [-0.0, 8.13, 10.62], [-0.0, 11.45, 11.66], [-8.81, 15.9, 12.2], [-8.85, 13.6, 13.2], [-0.04, 6.56, 13.74], [-11.01, 15.5, 14.94], [-8.72, 13.28, 15.87], [-10.96, 12.14, 16.36], [-8.5, 15.51, 17.21], [-10.61, 15.46, 18.78], [-8.81, 6.32, 6.78], [-8.81, 9.69, 7.32], [-6.61, 8.48, 8.0], [-6.61, 6.09, 9.08], [-6.61, 10.52, 9.63], [-8.81, 8.13, 10.62], [-8.81, 11.45, 11.66], [-6.61, 10.15, 12.2], [-6.65, 7.86, 13.15], [-8.86, 6.54, 13.62], [-8.83, 10.04, 14.69], [-6.7, 7.72, 15.68], [-8.86, 6.19, 16.15], [-7.93, 10.6, 18.14], [-6.97, 6.83, 18.18], [-5.22, 7.2, 30.4], [-6.25, 9.1, 31.62], [-7.99, 8.05, 30.27], [-9.92, 15.9, 30.46], [-7.13, 5.14, 30.12], [-6.0, 8.85, 28.51], [-8.96, 6.24, 28.95], [-8.79, 9.6, 28.05], [-11.01, 5.84, 27.65], [-7.83, 7.24, 26.94], [-6.88, 9.7, 26.42], [-10.36, 8.2, 26.2], [-8.98, 5.08, 25.66], [-6.23, 5.82, 24.84], [-7.61, 8.44, 24.31], [-9.64, 6.95, 24.08], [-10.41, 9.43, 23.59], [-8.19, 5.34, 22.97], [-5.94, 7.11, 22.31], [-6.62, 9.5, 22.0], [-8.72, 8.1, 21.66], [-9.48, 10.38, 20.19], [-7.39, 5.79, 20.35], [-6.84, 8.87, 19.6], [-9.65, 6.68, 19.88], [-8.96, 8.39, 17.45], [-2.16, 5.3, 17.36], [-5.22, 12.96, 30.4], [-6.25, 3.34, 31.62], [-7.99, 13.81, 30.27], [-9.92, 10.14, 30.46], [-7.13, 10.89, 30.12], [-6.0, 14.61, 28.51], [-8.96, 12.0, 28.95], [-8.79, 15.36, 28.05], [-11.01, 11.6, 27.65], [-7.83, 13.0, 26.94], [-6.88, 3.94, 26.42], [-10.36, 13.96, 26.2], [-8.98, 10.83, 25.66], [-6.23, 11.57, 24.84], [-7.61, 14.2, 24.31], [-9.64, 12.71, 24.08], [-10.49, 15.17, 23.69], [-8.24, 11.07, 22.82], [-6.03, 12.84, 22.46], [-6.65, 3.79, 21.88], [-8.76, 13.75, 21.9], [-10.13, 16.19, 21.15], [-7.33, 12.02, 20.05], [-5.49, 14.04, 20.06], [-10.13, 12.78, 20.02], [-8.27, 14.75, 19.49], [-0.14, 0.44, 17.63], [-10.72, 7.2, 30.4], [-0.75, 3.34, 31.62], [-2.48, 2.29, 30.27], [-4.42, 10.14, 30.46], [-1.62, 10.89, 30.12], [-0.49, 3.09, 28.51], [-3.45, 12.0, 28.95], [-3.29, 3.85, 28.05], [-5.5, 11.6, 27.65], [-2.33, 1.48, 26.94], [-1.37, 3.94, 26.42], [-4.85, 13.96, 26.2], [-3.48, 10.83, 25.66], [-0.72, 11.57, 24.84], [-2.1, 2.68, 24.31], [-4.13, 12.71, 24.08], [-4.9, 3.7, 23.62], [-2.68, 11.11, 22.84], [-0.38, 1.2, 22.23], [-1.18, 3.65, 21.94], [-3.19, 2.19, 21.79], [-4.72, 5.11, 20.88], [-1.59, 10.95, 19.98], [-0.39, 2.61, 19.67], [-3.59, 12.45, 19.58], [-3.02, 3.43, 19.33], [-6.15, 4.53, 18.17], [-10.72, 12.96, 30.4], [-0.75, 9.1, 31.62], [-2.48, 8.05, 30.27], [-4.42, 4.38, 30.46], [-1.62, 5.14, 30.12], [-0.49, 8.85, 28.51], [-3.45, 6.24, 28.95], [-3.29, 9.6, 28.05], [-5.5, 5.84, 27.65], [-2.33, 7.24, 26.94], [-1.37, 9.7, 26.42], [-4.85, 8.2, 26.2], [-3.48, 5.08, 25.66], [-0.72, 5.82, 24.84], [-2.1, 8.44, 24.31], [-4.13, 6.95, 24.08], [-4.83, 9.45, 23.64], [-2.69, 5.3, 22.88], [-0.42, 6.93, 22.28], [-1.28, 9.36, 21.96], [-3.25, 7.86, 21.74], [-4.9, 10.92, 20.96], [-1.26, 5.4, 20.08], [-1.03, 7.75, 18.19], [-3.35, 6.67, 19.58], [-3.81, 9.12, 19.29], [-4.38, 11.28, 17.39]], "relaxed_positions_A": [[-6.61, 12.08, 6.78], [-6.61, 3.93, 7.32], [-4.41, 2.73, 8.0], [-4.41, 11.85, 9.08], [-4.41, 4.76, 9.63], [-6.61, 13.89, 10.62], [-6.61, 5.69, 11.66], [-4.41, 4.39, 12.2], [-4.43, 13.56, 13.14], [-6.63, 12.29, 13.72], [-6.59, 4.08, 14.74], [-4.4, 13.17, 15.71], [-6.61, 11.69, 16.26], [-4.16, 3.65, 17.19], [-6.75, 13.45, 18.06], [-4.41, 6.32, 6.78], [-4.41, 9.69, 7.32], [-2.2, 8.48, 8.0], [-2.21, 6.09, 9.08], [-2.21, 10.52, 9.63], [-4.41, 8.13, 10.62], [-4.41, 11.45, 11.66], [-2.2, 10.15, 12.2], [-2.26, 7.79, 13.3], [-4.5, 6.49, 13.81], [-4.4, 9.81, 14.6], [-2.44, 7.57, 16.07], [-4.62, 6.15, 16.5], [-2.05, 9.97, 17.71], [-5.37, 8.96, 17.6], [-2.21, 12.08, 6.78], [-2.2, 3.93, 7.32], [-0.0, 2.73, 8.0], [-0.0, 0.33, 9.08], [-0.0, 4.76, 9.63], [-2.21, 2.37, 10.62], [-2.2, 5.69, 11.66], [-11.01, 10.15, 12.2], [0.0, 2.1, 13.16], [-2.17, 12.3, 13.61], [-2.22, 4.1, 14.56], [-10.86, 7.85, 15.72], [-2.17, 11.89, 16.07], [-10.74, 10.21, 18.12], [-1.66, 2.6, 17.5], [-0.0, 6.32, 6.78], [-0.0, 9.69, 7.32], [-8.81, 14.24, 8.0], [-8.81, 11.85, 9.08], [-8.82, 4.76, 9.63], [-0.0, 8.13, 10.62], [-0.0, 11.45, 11.66], [-8.81, 15.9, 12.2], [-8.86, 13.58, 13.2], [-0.05, 6.54, 13.74], [-11.01, 15.53, 14.85], [-8.74, 13.25, 15.89], [-11.0, 12.1, 16.36], [-8.61, 15.5, 17.22], [-10.68, 15.45, 18.85], [-8.81, 6.32, 6.78], [-8.81, 9.69, 7.32], [-6.61, 8.48, 8.0], [-6.61, 6.09, 9.08], [-6.61, 10.52, 9.63], [-8.81, 8.13, 10.62], [-8.81, 11.45, 11.66], [-6.61, 10.15, 12.2], [-6.65, 7.85, 13.15], [-8.84, 6.53, 13.64], [-8.85, 10.04, 14.71], [-6.76, 7.75, 15.7], [-8.89, 6.18, 16.16], [-7.86, 10.5, 18.24], [-6.97, 6.83, 18.17], [-5.22, 7.24, 30.44], [-6.25, 9.14, 31.66], [-7.99, 8.1, 30.32], [-9.92, 15.95, 30.5], [-7.13, 5.18, 30.16], [-6.0, 8.9, 28.55], [-8.95, 6.28, 28.99], [-8.79, 9.65, 28.09], [-11.01, 5.88, 27.7], [-7.83, 7.29, 26.98], [-6.88, 9.74, 26.47], [-10.36, 8.25, 26.24], [-8.98, 5.12, 25.7], [-6.23, 5.86, 24.88], [-7.61, 8.49, 24.35], [-9.64, 7.0, 24.12], [-10.41, 9.5, 23.64], [-8.19, 5.39, 23.01], [-5.9, 7.15, 22.35], [-6.62, 9.53, 22.05], [-8.68, 8.1, 21.7], [-9.51, 10.39, 20.3], [-7.28, 5.77, 20.38], [-6.74, 8.78, 19.67], [-9.56, 6.7, 19.92], [-8.99, 8.38, 17.48], [-2.13, 5.25, 17.39], [-5.22, 13.0, 30.44], [-6.25, 3.38, 31.66], [-7.99, 13.86, 30.32], [-9.92, 10.19, 30.5], [-7.13, 10.94, 30.16], [-6.0, 14.66, 28.55], [-8.95, 12.04, 28.99], [-8.79, 15.41, 28.09], [-11.01, 11.64, 27.7], [-7.83, 13.05, 26.98], [-6.88, 3.98, 26.47], [-10.36, 14.01, 26.24], [-8.98, 10.88, 25.7], [-6.23, 11.62, 24.88], [-7.61, 14.25, 24.35], [-9.64, 12.76, 24.12], [-10.51, 15.2, 23.72], [-8.22, 11.12, 22.86], [-5.96, 12.86, 22.47], [-6.66, 3.81, 21.98], [-8.68, 13.78, 21.93], [-10.12, 16.22, 21.18], [-7.28, 11.98, 20.11], [-5.53, 14.14, 20.07], [-10.1, 12.78, 20.1], [-8.3, 14.8, 19.51], [-0.15, 0.41, 17.59], [-10.72, 7.24, 30.44], [-0.74, 3.38, 31.66], [-2.48, 2.34, 30.32], [-4.41, 10.19, 30.5], [-1.62, 10.94, 30.16], [-0.49, 3.14, 28.55], [-3.45, 12.04, 28.99], [-3.29, 3.89, 28.09], [-5.5, 11.64, 27.7], [-2.32, 1.53, 26.98], [-1.37, 3.98, 26.47], [-4.85, 14.01, 26.24], [-3.47, 10.88, 25.7], [-0.72, 11.62, 24.88], [-2.1, 2.73, 24.35], [-4.13, 12.76, 24.12], [-4.88, 3.74, 23.66], [-2.64, 11.14, 22.91], [-0.31, 1.23, 22.24], [-1.17, 3.65, 21.98], [-3.16, 2.18, 21.78], [-4.62, 5.12, 21.06], [-1.6, 11.18, 20.06], [-0.4, 2.53, 19.68], [-3.71, 12.49, 19.58], [-3.01, 3.46, 19.35], [-6.21, 4.52, 18.08], [-10.72, 13.0, 30.44], [-0.74, 9.14, 31.66], [-2.48, 8.1, 30.32], [-4.41, 4.43, 30.5], [-1.62, 5.18, 30.16], [-0.49, 8.9, 28.55], [-3.45, 6.28, 28.99], [-3.29, 9.65, 28.09], [-5.5, 5.88, 27.7], [-2.32, 7.29, 26.98], [-1.37, 9.74, 26.47], [-4.85, 8.25, 26.24], [-3.47, 5.12, 25.7], [-0.72, 5.86, 24.88], [-2.1, 8.49, 24.35], [-4.13, 7.0, 24.12], [-4.81, 9.49, 23.68], [-2.63, 5.31, 22.97], [-0.34, 6.91, 22.32], [-1.29, 9.39, 21.97], [-3.19, 7.8, 21.76], [-4.79, 10.89, 21.06], [-1.31, 5.42, 20.15], [-1.09, 7.72, 18.22], [-3.4, 6.63, 19.57], [-3.67, 9.13, 19.36], [-4.32, 11.18, 17.35]], "largest_force_eV_per_A": 0.032}, "notes_on_the_results": {"warnings": ["The joined cell has rearranged, moving an atom of Ga in SrGa₄ by 2.3 Å and an atom of Pd in Pd₇Se₂ by 2.5 Å, and another search could end elsewhere.", "Alone, the slab of Pd₇Se₂ has rearranged, moving an atom of Se by 1.3 Å. Its bare levels are that slab's, and the work is measured against it.", "In the joined cell, through much of the slab of Pd₇Se₂, some distances between neighbours have changed by about 0.4 Å beyond any strain, so it may no longer have the structure that is named."]}, "run_times": ["structure search with the learned potential PET-MAD and D3 (183 atoms): 1,031 s on 16 vCPUs (AMD EPYC).", "r²SCAN+rVV10 relaxation of a slab in our DFT code, 7 runs (75 to 183 atoms): 60 to 946 s each on 16 vCPUs (AMD EPYC, Intel Xeon).", "r²SCAN+rVV10 single point of a slab in our DFT code, 3 runs (183 atoms): 414 to 489 s each on 60 vCPUs (Intel Xeon).", "r²SCAN+rVV10 single point of a slab in our DFT code, 4 runs (75 to 108 atoms): 108 to 288 s each on 16 vCPUs (AMD EPYC)."]}